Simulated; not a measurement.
{"formula": "CsZnTiOF5", "space_group": "Imma", "property": "effective masses", "method": {"name": "r²SCAN without spin–orbit coupling or phonons, as the bare bands' conductivity masses, averaged over each edge's carriers at 300 K", "program": "The DFT code and BoltzTraP2 26.3.1", "known_error": "In our tests against HSE06 with spin–orbit coupling, r²SCAN's mean masses were 8% off for the electrons of 12 semiconductors and 13% off for the holes of nine, which were mostly too light."}, "notes": ["A carrier's mass is the harmonic mean over directions.", "The distance to the next band is the least at one k-point, among the states within 0.1 eV of the edge.", "Values are capped at 50 mₑ. A heavier mass is only rough, and the interpolation's noise can make it far too light.", "Coordinates of k are in the reciprocal axes of the conventional cell.", "The remaining notes are on the crystal's structure and ground state.", "In a wide-gap oxide of Ti, V, Nb, Ta, Mo or W, the gap in r²SCAN is typically 0 to 15% below the measured edge of absorption, by our tests."], "values": {"electron_mass_mₑ": 2.0, "electron_masses_by_direction_mₑ": {"along a": 0.67, "along c": 35, "along b": "over 50"}, "electron_density_of_states_mass_mₑ": 7.0, "effective_density_of_conduction_states_at_300_K_per_cm3": 4.7e+20, "conduction_bottom_at": "zone-boundary point k = (0, 0, 1)", "distance_to_the_next_conduction_band_eV": 0.03, "hole_mass_mₑ": 1.6, "hole_masses_by_direction_mₑ": {"along a": 0.62, "along b": 4.1, "along c": 14}, "hole_density_of_states_mass_mₑ": 4.4, "effective_density_of_valence_states_at_300_K_per_cm3": 2.3e+20, "valence_top_at": "zone-boundary point k = (0, 0, 1)", "distance_to_the_next_valence_band_eV": 0.0}, "structure": {"cell": {"a": 7.232, "b": 7.329, "c": 10.487}, "sites": [["Cs", "4e", 0, 0.25, 0.6168], ["Zn", "4a", 0, 0, 0], ["Ti", "4c", 0.25, 0.25, 0.25], ["O", "4e", 0, 0.25, 0.29], ["F", "4e", 0, 0.25, 0.929], ["F", "16j", 0.2099, 0.0625, 0.1234]], "relaxed_in": "r²SCAN", "starting_structure": "a calculated one from the Materials Project"}, "ground_state": {"method": "r²SCAN", "program": "dft", "energy_above_hull_meV_per_atom": 22, "magnetic_order": "none"}, "notes_on_the_results": {"notes": ["Electrons, whose edge lies at the zone-boundary point k = (0, 0, 1): 0.67 mₑ along a, 35.1 along c and 74 along b, with a harmonic mean of 1.95. Their density-of-states mass, with all bands and valleys, is 7.05 mₑ. At the edge's own wavevector, the next band lies 0.05 eV higher. Among the states within 0.1 eV of the edge, that vertical distance falls to about 0.03 eV."]}, "run_times": {"this_property": ["r²SCAN single point with band energies, 6 runs (18 atoms, 48 k-points): from 8 s (bands at 40 k-points) to 35 s (bands at 320 k-points) on 16 vCPUs, summing to 96 s.", "BoltzTraP2, band interpolation and Boltzmann transport (18 atoms, 9 bands, 758 irreducible k-points): 25 s on 4 vCPUs (Intel Xeon).", "Together these used 27 vCPU-minutes."]}}